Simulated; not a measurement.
{"compound": "Zr(C15H39N4Si3)(Me)", "formula": "C16H42N4Si3Zr", "g_per_mol": 466.0, "ligands_with_charges_guessed_from_their_bond_lengths": {"C15H39N4Si3": "C[Si](C)(C)[N-]CCN(CC[N-][Si](C)(C)C)CC[N-][Si](C)(C)C, bound by 4 N", "Me": "[CH3-], bound by 1 C"}, "crystal": "The start is a measured structure (at 125 K, MacMillan et al., 2008, doi:10.1107/S160053680800425X; COD 2217784). As it's used here, it's in Pbca and is made of molecules, with 8 C16H42N4Si3Zr in a primitive cell.", "method": "Plane-wave PAW DFT in VASP 6.6.1, at 520 eV, without spin–orbit coupling. rev-vdW-DF2 relaxed the crystal, with its cell and in its starting symmetry unless a mode at Γ proved clearly unstable, and the free molecule. r²SCAN-D4, r²SCAN+rVV10 and, in all but the dearest crystals, PBE0-D4 are single points on those structures. The compound is taken to stay this crystal and to evaporate whole: melting, other crystal forms, the loss of a ligand and decomposition weren't calculated, so a value doesn't show that it can be sublimed. Each molecule is in a cube that keeps it over 9 Å from its images, with a dipole correction. The crystal's k-mesh is 1×1×1 for its energies, in a primitive cell of 15.8×17.6×18.0 Å, and repeats over at least 10.5 Å for its relaxation. PBE0's exact exchange is cut off at 7 Å in both phases. No larger or smaller molecule was tried in the vapour. Its vibrations weren't calculated, so it has no vapour pressure, and the crystal's stability is untested.", "known_errors": ["In a check against measurements, rev-vdW-DF2 met our marks for enthalpies and temperatures, but missed our mark for changes between like compounds. They're mostly halides, carbonyls, cyclopentadienyls and β-diketonates, with no amide or alkoxide. Some vibrations, single points and gases' shapes were redone after its first scores.", "On 69 measured crystals the enthalpy's mean error was 13% in rev-vdW-DF2, 13% in r²SCAN-D4, 19% in r²SCAN+rVV10 and 11% in PBE0-D4, with biases of +8%, +3%, +17% and +3%. Part of that is the measurements', as two of one compound differ by 13% on average, in the 39 that have several. In rev-vdW-DF2 the change between 92 like pairs was off by 14 kJ/mol (81% of its mean size), with the right sign in 40 of the 53 changes of 10 kJ/mol or more.", "On 29, the kelvins at which a measured pressure is reached were off by 8%, 12%, 8% and 12%, in that order of methods, and the pressures by a mean 1.0, 1.6, 1.0 and 1.7 powers of ten. For the 16 metal-organics, hypothetical packings included, log10 of the calculated pressure over the measured one averaged +1.2, +1.9, +0.1 and +2.4, and 9 M(acac)3's entropies of sublimation were 12 to 20% too high, which r²SCAN+rVV10's high enthalpies offset.", "Hypothetical packings were off by 24% in 25 enthalpies and 15% in 6 temperatures, in rev-vdW-DF2. The worst temperature, ZrBr4's, was off by -44%.", "A second DFT program, our DFT code, repeated 44 early crystals' static energies on the same structures. It differed by a mean 1.5% in r²SCAN+rVV10, but was always lower in rev-vdW-DF2: by 4 to 7% for compounds with carbon, and by up to 18% for halides.", "In small crystals, 680 eV (six tested) or finer grids (five) moved the static energies by 0.6% at most. Another 3 Å on the least vacuum and the mesh's least repeat (eleven) moved them by up to 0.3%, or 2% in SbI3. A larger cell for the vibrations moved six crystals' entropies by up to 1.6%, and their lowest optical modes by up to 7%, but in 39 whose first cell had forces of over 0.04 eV/Å it moved the entropy by up to 6%, and in 17 of those a low mode by 10 to 58%. ", "For a random 30 early molecules of over 35 atoms, a longer search of the gas's shapes, from another seed, gained at most 0.6 kJ/mol (0.3% of the static energy). "], "spin": {"net_unpaired_electrons": "0", "about": "No other spin of the crystal's own molecule was calculated."}, "sublimation": [{"change": "Zr(C15H39N4Si3)(Me), crystal → Zr(C15H39N4Si3)(Me), gas", "static_energy_kJ_per_mol": {"rev-vdW-DF2": 123.9, "r²SCAN-D4": 106.2, "r²SCAN+rVV10": 122.9, "PBE0-D4": 104.3, "range": "19.6 kJ/mol, 17% of their mean size"}, "enthalpy_at_298_K_kJ_per_mol_guessed_as_2RT_less": {"rev-vdW-DF2": 118.9, "r²SCAN-D4": 101.3, "r²SCAN+rVV10": 118.0, "PBE0-D4": 99.3, "range": "19.6 kJ/mol, 18% of their mean size"}}], "parts_of_the_first_static_energy_kJ_per_mol": {"parting_the_rigid_molecules_in_rev-vdW-DF2": 132.6, "their_relaxing_in_the_gas_in_rev-vdW-DF2": -8.7, "the_D4_term_of_r²SCAN-D4": 81.2, "the_D4_term_of_PBE0-D4": 124.6}, "in_rev-vdW-DF2": {"mean_bonds_Å": {"measured": {"Zr–N": 2.188, "Zr–C": 2.296}, "relaxed_crystal": {"Zr–N": 2.211, "Zr–C": 2.309}, "gas": {"Zr–N": 2.226, "Zr–C": 2.293}}, "crystal": {"density_g_per_cm3": 1.237, "short_contacts_between_molecules_Å": {"H···H": 2.16, "C···H": 2.78, "C···C": 3.53}, "space_group": "Pbca", "hall_symbol": "-P 2ac 2ab", "cell_Å_and_degrees": [15.77, 17.649, 17.978, 90.0, 90.0, 90.0], "fractional_sites": "Zr 0.6245 0.2191 0.6257; Si 0.5505 0.3970 0.6392; Si 0.6205 0.1120 0.4660; Si 0.6678 0.1244 0.7829; N 0.6215 0.3337 0.5984; N 0.6744 0.1537 0.5401; N 0.6904 0.2011 0.7247; N 0.7799 0.2622 0.6039; C 0.6902 0.3622 0.5507; C 0.7665 0.1401 0.5427; C 0.7640 0.2504 0.7390; C 0.7754 0.3443 0.5875; C 0.8117 0.2166 0.5410; C 0.8255 0.2450 0.6737; C 0.4588 0.4189 0.5751; C 0.6053 0.4885 0.6647; C 0.5054 0.3527 0.7261; C 0.6798 0.1276 0.3762; C 0.5133 0.1574 0.4554; C 0.6120 0.0071 0.4827; C 0.7647 0.0934 0.8360; C 0.6311 0.0417 0.7243; C 0.5823 0.1475 0.8531; C 0.4871 0.1793 0.6466; H 0.6861 0.4242 0.5410; H 0.6878 0.3357 0.4949; H 0.7893 0.1047 0.4961; H 0.7843 0.1095 0.5942; H 0.7981 0.2350 0.7907; H 0.7439 0.3101 0.7460; H 0.8296 0.3625 0.5527; H 0.7790 0.3754 0.6407; H 0.8817 0.2107 0.5433; H 0.7951 0.2456 0.4886; H 0.8810 0.2828 0.6808; H 0.8492 0.1863 0.6705; H 0.4806 0.4399 0.5206; H 0.4154 0.4615 0.5990; H 0.4222 0.3666 0.5653; H 0.6245 0.5210 0.6151; H 0.6624 0.4783 0.6988; H 0.5619 0.5247 0.6971; H 0.4512 0.3156 0.7132; H 0.4823 0.3980 0.7633; H 0.5523 0.3192 0.7576; H 0.7467 0.1093 0.3785; H 0.6788 0.1880 0.3608; H 0.6493 0.0956 0.3307; H 0.4700 0.1445 0.5015; H 0.4836 0.1370 0.4036; H 0.5191 0.2195 0.4507; H 0.6760 0.9826 0.4887; H 0.5805 0.9769 0.4366; H 0.5769 0.9953 0.5345; H 0.8190 0.0813 0.7992; H 0.7498 0.0409 0.8667; H 0.7860 0.1356 0.8772; H 0.6766 0.0292 0.6793; H 0.5683 0.0507 0.6988; H 0.6265 0.9906 0.7597; H 0.6030 0.1942 0.8897; H 0.5675 0.0985 0.8889; H 0.5231 0.1656 0.8256; H 0.4752 0.1208 0.6272; H 0.4405 0.2158 0.6173; H 0.4697 0.1806 0.7063"}, "gas": {"Zr(C15H39N4Si3)(Me)": {"search": "The learned potential OrbMol-v2 relaxed 24 shaken starts, with any groups turned, and no other isomer tried. DFT relaxed the shape that it has in the crystal's start, and the potential's lowest. They ended within 0.3 kJ/mol.", "ligand_atoms_at_bonding_distance": "Zr has 1 C and 4 N", "dipole_D": 3.31, "structure_Å": "Zr -0.251 -0.267 -0.260; Si 0.261 -2.832 1.887; Si -2.896 1.799 0.173; Si 1.884 0.234 -2.837; N -0.078 -1.142 1.619; N -1.188 1.583 -0.113; N 1.623 -0.062 -1.137; N 1.239 1.319 1.282; C 0.035 -0.225 2.761; C -0.310 2.753 0.031; C 2.759 0.115 -0.223; C 1.289 0.637 2.587; C 0.517 2.602 1.311; C 2.543 1.389 0.600; C -1.180 -3.683 2.750; C 1.803 -3.031 2.960; C 0.593 -3.661 0.230; C -3.683 0.117 0.477; C -3.726 2.639 -1.293; C -3.175 2.862 1.710; C 2.907 1.803 -3.081; C 0.219 0.488 -3.677; C 2.794 -1.204 -3.642; C -1.532 -1.631 -1.585; H 0.096 -0.755 3.732; H -0.857 0.430 2.831; H -0.872 3.707 0.076; H 0.370 2.844 -0.839; H 3.729 0.191 -0.754; H 2.855 -0.753 0.459; H 1.409 1.364 3.417; H 2.166 -0.029 2.594; H 1.213 3.454 1.456; H -0.177 2.587 2.167; H 3.368 1.558 1.324; H 2.524 2.245 -0.092; H -1.400 -3.209 3.720; H -0.969 -4.748 2.941; H -2.091 -3.622 2.134; H 1.714 -2.520 3.932; H 2.697 -2.635 2.450; H 1.986 -4.098 3.169; H -0.317 -3.788 -0.374; H 1.014 -4.664 0.412; H 1.329 -3.104 -0.375; H -3.132 -0.472 1.230; H -3.763 -0.489 -0.437; H -4.704 0.268 0.866; H -3.275 3.623 -1.497; H -4.803 2.797 -1.116; H -3.617 2.027 -2.202; H -2.793 2.363 2.615; H -4.253 3.038 1.858; H -2.692 3.849 1.638; H 3.113 1.959 -4.153; H 3.881 1.760 -2.566; H 2.369 2.692 -2.713; H 0.390 0.884 -4.692; H -0.410 1.221 -3.144; H -0.356 -0.444 -3.777; H 3.769 -1.379 -3.160; H 2.980 -1.020 -4.713; H 2.207 -2.132 -3.554; H -2.208 -1.055 -2.246; H -2.173 -2.309 -0.989; H -0.915 -2.273 -2.242"}}}, "run_times": ["r²SCAN single point on a molecule, to choose its spin, in VASP (66 atoms): 94 s on 16 vCPUs (AMD EPYC).", "rev-vdW-DF2 relaxation of a crystal and its cell in VASP (528 atoms): 9,938 s on 32 vCPUs (AMD EPYC).", "single points on a crystal, up to r²SCAN+rVV10, in VASP (528 atoms): 2,984 s on 32 vCPUs (AMD EPYC).", "single points on a crystal, up to PBE0, in VASP (528 atoms): 10,216 s on 32 vCPUs (Intel Xeon).", "rev-vdW-DF2 single point on a molecule in its crystal's shape, in VASP (66 atoms): 171 s on 16 vCPUs (AMD EPYC).", "a search of a molecule's shapes, with the learned potential OrbMol-v2 (66 atoms): 158 s on 8 vCPUs (AMD EPYC).", "rev-vdW-DF2 relaxation of a molecule in VASP, 2 runs (66 atoms): 781 to 2,106 s each on 16 vCPUs (AMD EPYC).", "single points on a molecule, up to r²SCAN+rVV10, in VASP (66 atoms): 664 s on 16 vCPUs (Intel Xeon).", "single points on a molecule, up to PBE0, in VASP (66 atoms): 1,329 s on 16 vCPUs (AMD EPYC)."]}